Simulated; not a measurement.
{"formula": "BaTi(AsO4)2", "space_group": "P-3", "property": "band gap under pressure", "method": {"name": "r²SCAN, from cells of slightly less and more volume with the shape and atoms relaxed, at 0 K", "program": "dft", "known_error": "In our tests of r²SCAN on nine mostly stiff crystals without moments, the gap's dE/d ln V was on average 1.0 eV from the measured one and its dE/dP 7 meV per GPa, though a soft crystal's error per GPa can be many times that."}, "notes": ["The remaining notes are on the crystal's structure and ground state.", "In a wide-gap oxide of Ti, V, Nb, Ta, Mo or W, the gap in r²SCAN is typically 0 to 15% below the measured edge of absorption, by our tests."], "caution": "Some of these results are doubtful; see the notes after them.", "structure": {"cell": {"a": 5.104, "c": 7.653}, "sites": [["Ba", "1a", 0, 0, 0], ["Ti", "1b", 0, 0, 0.5], ["As", "2d", "1/3", "2/3", 0.2773], ["O", "2d", "1/3", "2/3", 0.0606], ["O", "6g", 0.0527, 0.3257, 0.3464]], "relaxed_in": "r²SCAN", "starting_structure": "a calculated one from the Alexandria database"}, "values": {"gap_slope_with_pressure_meV_per_GPa": -4.1, "gap_slope_with_log_volume_eV": 0.18, "least_direct_gap_slope_with_log_volume_eV": 0.05, "hydrostatic_bulk_modulus_GPa": 44.6}, "ground_state": {"method": "r²SCAN", "program": "dft", "energy_above_hull_meV_per_atom": 14, "band_gap_eV": 3.3, "magnetic_order": "none"}, "notes_on_the_results": {"notes": ["With 2% less and more volume (steps of 0.02 in ln V), and the shape and atoms relaxed, the pressure changes by +0.92 and −0.86 GPa, which is a bulk modulus of 44.6 GPa. Each 1% of volume changes a by 0.33% and c by 0.35%.", "The r²SCAN gap changes by −5 meV when squeezed and by +2 meV when stretched, so dE/d ln V is 0.18 eV and dE/dP is −4.1 meV per GPa. The two sides differ, so that slope is rough.", "The least direct gap changes by −2 meV when squeezed and by 0 meV when stretched, so its dE/d ln V is 0.05 eV and its dE/dP is −1.1 meV per GPa. The two sides differ, so that slope is rough.", "A slope of under 1 eV in the volume is within the method's error, so even its sign is unsure.", "The remaining notes are on the crystal's structure and ground state.", "The crystal lies 14 meV per atom above another structure of this formula, one from the Materials Project in space group C2/m."]}, "run_times": {"this_property": ["r²SCAN relaxation in a fixed cell, 7 runs (12 atoms, 288 k-points): from 6 s (1 step) to 30 s (5 steps) on 16 vCPUs (Intel Xeon), summing to 81 s.", "r²SCAN single point with band energies, 3 runs (12 atoms, 75 k-points, bands at 50 k-points): 21 s each on 4 vCPUs (Intel Xeon), summing to 63 s.", "Together these used 26 vCPU-minutes."]}}